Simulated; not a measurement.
{"formula": "BaZr(PO4)2", "space_group": "C2/m", "property": "surface energy and band edges", "of": {"face": "(1 0 0)", "termination": "O, with O at 0.72 Å and P at 1.16 Å beneath it as cut"}, "method": {"name": "r²SCAN on a slab, with HSE06 for the band edges that are marked so", "program": "dft", "known_error": "In our tests on ten faces, ionisation energies were on average 0.4 eV off in HSE06 and 0.8 in r²SCAN, and up to 1.1 and 1.7 too low (MgO), and seven faces' affinities 0.3 and 0.4 eV off on average, and up to 0.9 and 1.2; the surface energy is untested."}, "notes": ["The band edges are the crystal's own, and leave out the face's states in the gap.", "The cut isn't flat, but goes round some atoms.", "The cut breaks 4.7 Ba–O (2.83 Å) and 4.7 Zr–O (2.03 Å) bonds per nm², for the two new faces together.", "The slab is bare and stoichiometric. A learned potential (PET-OMat) chose its cut and starting positions, from which r²SCAN relaxed it, with its middle held. A reconstruction may have been missed.", "The remaining notes are on the crystal's structure and ground state.", "The gap in r²SCAN is typically 20 to 30% too narrow, by our tests."], "structure": {"cell": {"a": 8.564, "b": 5.334, "c": 7.911, "beta": 93.41}, "sites": [["Ba", "2a", 0, 0, 0], ["Zr", "2c", 0, 0, 0.5], ["P", "4i", 0.3638, 0, 0.7209], ["O", "4i", 0.2287, 0, 0.5846], ["O", "4i", 0.3125, 0, 0.9003], ["O", "8j", 0.0351, 0.2645, 0.3093]], "relaxed_in": "r²SCAN", "starting_structure": "a calculated one from the Materials Project", "slab": {"atoms": 60, "thickness_A": 21.4, "surface_cell": {"a": 5.33, "b": 7.91, "gamma": 90.0}}}, "values": {"surface_energy_J_per_m2": 0.99, "ionisation_energy_eV": 9.61, "electron_affinity_eV": 4.64, "ionisation_energy_hse06_eV": 10.49, "electron_affinity_hse06_eV": 4.32, "gap_at_face_eV": 3.21, "filled_surface_states_above_valence_top_eV": 1.76, "tensile_surface_stress_averaged_over_directions_N_per_m": 0.3, "outer_atoms_move_out_from_slab_middle_A": {"O": 0.26}}, "ground_state": {"method": "r²SCAN", "program": "dft", "energy_above_hull_meV_per_atom": 0, "magnetic_order": "none"}, "run_times": {"this_property": ["The learned potential PET-OMat, first guess at the structure, which DFT may not use (12 atoms): 10 s on 4 vCPUs (Intel Xeon).", "The learned potential PET-OMat, screening and relaxations of candidate slabs, 4 runs (at most 128 atoms): from 2.4 min (1 face) to 11 min (13 faces) on 16 vCPUs (Intel Xeon), summing to 19 min.", "r²SCAN relaxation in a fixed cell, 6 runs (cell with vacuum): from 18 s (36 atoms, 9 k-points, 8 steps) to 45 s (72 atoms, 6 k-points, 7 steps) on 16 vCPUs (AMD EPYC), summing to 3.0 min.", "r²SCAN single point, 7 runs (cell with vacuum): from 15 s (48 atoms, 6 k-points) to 32 s (72 atoms, 8 k-points) on 16 vCPUs (AMD EPYC), summing to 2.5 min.", "r²SCAN single point, 5 runs: from 12 s (12 atoms, 72 k-points) to 33 s (48 atoms, 6 k-points, cell with vacuum) on 4 vCPUs (AMD EPYC), summing to 1.8 min.", "r²SCAN single point with band energies, 3 runs (cell with vacuum): from 53 s (60 atoms, 12 k-points, bands at 22 k-points) to 62 s (72 atoms, 8 k-points, bands at 18 k-points) on 16 vCPUs (AMD EPYC), summing to 2.9 min.", "r²SCAN single point with band energies, 2 runs (12 atoms, bands at 1 k-point): 8 s (30 k-points) and 9 s (48 k-points) on 4 vCPUs (AMD EPYC).", "HSE06 single point with band energies (12 atoms, 30 k-points, bands at 3 k-points): 16 s on 16 vCPUs (AMD EPYC).", "HSE06 single point, 3 runs (6 k-points, cell with vacuum): from 4.7 min (36 atoms) to 21 min (48 atoms) on 16 vCPUs (AMD EPYC), summing to 39 min.", "Together these used 18 vCPU-hours.", "These runs were for 3 cuts of its faces together."]}}